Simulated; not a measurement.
{"formula": "NaH2SI", "space_group": "Pmma", "property": "relaxed structure and formation energy", "method": {"name": "r²SCAN+rVV10", "program": "dft", "known_error": "On layered crystals in our tests, it missed measured formation enthalpies by 0.08 eV per atom and volumes by 1.9% on average. Its competing phases and elements may have used any of our builds. Put on one zero, their energies agreed within 0.13 meV per atom in nine of ten, but about one magnetic run in fifty ended in another state."}, "notes": ["A learned potential took the relaxation's first steps, and DFT finished it. No distortion of lower symmetry was looked for, except any that an order of spins or orbitals brings, so the crystal may be unstable against one.", "The values with spin–orbit coupling rest on a further run, with no atom moved. All the others leave it out.", "The hull is built from a list of measured and predicted phases of these elements, in the same method. Most of those were relaxed by a learned potential and then loosely by DFT, which in a few left the potential's cell as it was.", "The formation energy leaves out zero-point energy, which matters with so much hydrogen.", "Our list of phases has no other structure of this formula, so none was compared.", "The gap in r²SCAN+rVV10 is typically 20 to 30% too narrow, by our tests.", "With spin–orbit coupling a gap in r²SCAN+rVV10 is usually too narrow, so it needn't be nearer the real one than the gap without."], "values": {"formation_energy_eV_per_atom": -0.669, "energy_above_hull_meV_per_atom": 26, "cohesive_energy_eV_per_atom": 2.74, "band_gap_eV": 4.41, "gap_is_direct": false, "least_direct_gap_eV": 4.45, "density_g_per_cm3": 2.61, "volume_Å3_per_atom": 23.37, "magnetic_order": "none", "formation_energy_with_spin_orbit_eV_per_atom": -0.663, "band_gap_with_spin_orbit_eV": 4.17, "least_direct_gap_with_spin_orbit_eV": 4.19, "dimensions_of_bonding": 2, "is_polar": false, "nearest_neighbours_Å": {"H–S": 1.35, "H–I": 2.76, "Na–S": 2.9}, "neighbours": {"Na": "2 S at 2.90 Å and 4 I at 3.18 Å [NaS₂I₄ octahedron, angles 80 to 100°]", "H": "1 S at 1.35 Å, facing 1 I at 2.76 Å (S–H···I 161°)", "S": "2 H at 1.35 Å (92° apart) and 2 Na at 2.90 Å (Na–S–Na 86°)", "I": "2 H at 2.76 Å (bonded to other atoms) and 4 Na at 3.18 Å"}, "shortest_distances_of_other_pairs_Å": {"Na–Na": 3.94}, "lowest_mixture_of_other_formulas": [{"formula": "H2S", "space_group": "Pbcm", "share_of_atoms": 0.6, "formation_energy_eV_per_atom": -0.175, "structure_is_from": "the Materials Project"}, {"formula": "NaI", "space_group": "Fm-3m", "share_of_atoms": 0.4, "formation_energy_eV_per_atom": -1.472, "structure_is_from": "the Materials Project"}], "energy_above_that_mixture_meV_per_atom": 26}, "structure": {"cell": {"a": 7.875, "b": 4.485, "c": 6.617}, "sites": [["Na", "2a", 0, 0, 0], ["H", "4k", 0.25, 0.2172, 0.4635], ["S", "2e", 0.25, 0, 0.3215], ["I", "2f", 0.25, 0.5, 0.8337]], "relaxed_in": "r²SCAN+rVV10", "before_relaxation": {"source": "a calculated one, made by putting other elements into a structure from the Materials Project or the Crystallography Open Database and relaxing it with the learned potential PET-OMat", "space_group": "Pmma", "cell": {"a": 8.255, "b": 4.599, "c": 6.651}, "sites": [["Na", "2a", 0, 0, 0], ["H", "4k", 0.25, 0.2118, 0.4656], ["S", "2e", 0.25, 0, 0.3225], ["I", "2f", 0.25, 0.5, 0.8366]]}}, "notes_on_the_results": {"notes": ["Through its 2 S and 4 I, Na shares faces with 2 Na, edges with 2 Na, and corners with 4 Na (Na–I–Na 140°).", "The strongest bonds, judged by their lengths, form layers, and the shortest contact between those is H–I at 2.76 Å.", "The formation energy is relative to bcc Na, H₂ molecules, orthorhombic S₈ and solid I₂.", "No moments survive from a start with parallel spins.", "The band gap is indirect, from a point near k = (0.29, 0, 0) to Γ. At their nearest, the two edges' k-points lie 0.23 Å⁻¹ apart. The least direct gap lies at Γ. Here k is in the reciprocal axes of the conventional cell."]}, "run_times": {"relaxation_and_ground_state": ["r²SCAN+rVV10 single point, 2 runs (10 atoms): 6 s (45 k-points) and 9 s (54 k-points, spin-polarised) on 4 vCPUs.", "r²SCAN+rVV10 relaxation (10 atoms, 54 k-points, 7 steps): 36 s on 4 vCPUs (Intel Xeon).", "r²SCAN+rVV10 relaxation (10 atoms, 168 k-points, 2 steps): 6 s on 16 vCPUs (AMD EPYC).", "r²SCAN+rVV10 single point with band energies (10 atoms, 54 k-points, bands at 68 k-points): 4 s on 16 vCPUs (AMD EPYC).", "r²SCAN+rVV10 single point with band energies (10 atoms, 54 k-points, bands at 11 k-points): 7 s on 4 vCPUs (Intel Xeon).", "r²SCAN+rVV10+SOC single point with band energies, 2 runs (10 atoms, 45 k-points): 5 s (bands at 11 k-points) and 5 s (with a search for the band edges over many further k-points) on 16 vCPUs (AMD EPYC).", "Together these used 9.2 vCPU-minutes."]}}